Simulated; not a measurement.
{"material": "amorphous SiO₂/largely crystalline HfO₂ with an oxide layer of 50% Ca and 50% Zr", "family": "dipole layers between amorphous silica and largely crystalline hafnia", "design": {"dopant": "Zr", "codopant": "Ca", "share": 50}, "added_cations_1e14_per_cm2": {"Ca": 3.63, "Zr": 3.63}, "method": "Learned potentials made this structure. NEP89 quenched the two films, and PET-MAD relaxed them, and then, with every mass set to 25 u, melted the middle of the stack at 5000 K, held it at 3200 K for 4.5 ps, cooled it to 1400 K in 9 ps and then to 100 K, and relaxed it. r²SCAN at 500 eV (PAW, Γ point, dipole correction) then relaxed it for up to 12 steps, towards 0.12 eV/Å. Atoms tagged 0 stayed where the potentials put them, and those tagged 2 moved as one body. The undoped stacks' and crystalline oxides' values were calculated beforehand in the DFT code, with the same PAW files. A threshold shift is the vacuum step of a blank, which is the same stack with a layer of HfO₂, less this stack's.", "check_against_measurements": "This method missed its check: for six elements, differences between mean shifts were 0.32 V off, where 0.25 was allowed and predicting no change gives 0.44. That supports a large change's direction, and not its size. The other quantities are unchecked. No measured shift was compared for Ca. No measured shift was compared for Zr.", "limits": "There is no silicon channel, gate metal or fixed charge, and the layer was put at the interface by hand. The potentials have no explicit long-range electrostatics. PET-MAD's energies favour large dipoles more than r²SCAN's do, so it probably exaggerates differences between layers. The slab's free faces can set its gap. The melt's height is fixed by an assumed volume for each oxide, which the added thickness mostly repeats.", "note": "This is one small glass. Its step scatters from glass to glass by 0.6 to 1.2 V, depending on the layer, so only the mean of many is a prediction. A state's shares are as the DFT code divides it among the atoms, and another division would give other shares.", "zero_of_the_shifts": "The blank only adds HfO₂ to HfO₂, which should shift nothing, yet its vacuum step lies 0.26 ± 0.05 V from that of the stack with no layer, for an unknown cause. So the zero of these shifts is unsure by about that much, and those from the blank were mostly more negative than the measured ones.", "threshold_shift_of_all_cells_V": {"mean": -0.482, "standard_error": 0.075, "cells": 127, "mean_from_the_stack_with_no_layer": -0.213}, "r2SCAN": {"vacuum_step_hafnia_less_silica_eV": -1.771, "slab_gap_eV": 4.316, "highest_filled_state_shares": {"O": 0.93, "Si": 0.0, "Hf": 0.02, "Ca": 0.02, "Zr": 0.03}, "lowest_empty_state_shares": {"O": 0.39, "Si": 0.0, "Hf": 0.6, "Ca": 0.0, "Zr": 0.0}, "threshold_shift_V": 0.402, "largest_force_left_eV_per_angstrom": 0.087, "dopants": {"Ca": {"effective_coordination_number": 5.15, "oxygen_bond_angstrom": 2.39, "share_of_its_oxygens_on_Si": 0.33, "share_of_its_oxygens_on_Hf": 0.61}, "Zr": {"effective_coordination_number": 5.28, "oxygen_bond_angstrom": 2.076, "share_of_its_oxygens_on_Si": 0.23, "share_of_its_oxygens_on_Hf": 0.68}}, "Si_O_Si_bridges": 43, "oxygens_on_one_Si": 10, "O_O_bonds": 0}, "structure_from_the_learned_potentials": {"cell_angstrom": [10.5, 10.5, 29.0], "elements": "O O Si O O O O Si Si O O Si O O O Si O O Si Si Si O O Si O O O Si O O Si Si O O O O O Si Si O O O Si Si O O Si O O Si O O O O O O O O O Si O Si Si O O O O Si Si O O Si Hf O O O Hf Hf O O O Hf O Hf O Hf Hf O O Hf Hf O O O O Hf O O O O Hf Hf O Hf Hf O O O O O O O O O Hf Hf Hf Hf O O O O O Hf O O Hf O O O O Hf O O O Hf Hf O O O Hf O O O Ca O O Zr O O O O Zr O Zr O O Ca O O Zr O Ca Ca", "tags": "10001011101011000110110111110011001110110101000100010101111001010000100011221212111121222222212221121212211211221112122212211111111212221122122111111111111111111111", "positions_angstrom": [[2.104, 3.151, 11.526], [0.514, 7.755, 8.05], [7.578, 5.099, 6.088], [5.448, 2.96, 7.443], [1.89, 0.851, 12.812], [6.96, 9.418, 5.871], [8.618, 6.42, 13.552], [2.039, 4.382, 12.58], [2.882, 0.378, 9.619], [1.35, 4.02, 5.504], [3.772, 8.15, 12.374], [0.034, 3.964, 6.488], [1.511, 1.018, 10.235], [6.033, 9.159, 11.583], [3.249, 5.728, 5.734], [6.077, 6.374, 8.342], [7.47, 6.648, 5.515], [9.827, 6.028, 9.799], [1.253, 1.762, 11.651], [3.808, 7.034, 6.498], [6.223, 3.129, 10.681], [6.966, 4.524, 11.346], [5.039, 7.69, 5.67], [9.315, 2.063, 13.47], [10.462, 7.582, 11.833], [10.179, 2.064, 12.064], [7.37, 2.165, 9.955], [6.564, 6.129, 11.306], [6.71, 7.757, 7.775], [0.316, 5.029, 7.68], [7.882, 0.731, 9.318], [4.552, 9.561, 12.073], [4.504, 6.445, 7.872], [2.979, 3.756, 7.575], [1.976, 3.817, 14.088], [3.792, 10.28, 10.827], [3.26, 5.445, 12.351], [4.164, 3.02, 8.4], [0.386, 6.249, 11.034], [10.28, 1.393, 14.633], [4.05, 3.232, 5.252], [1.661, 6.278, 9.931], [5.555, 2.891, 5.836], [9.523, 7.692, 13.165], [9.461, 0.794, 8.682], [3.743, 1.508, 8.808], [9.966, 0.881, 7.153], [8.084, 10.006, 10.387], [0.534, 10.145, 6.84], [2.902, 4.169, 5.984], [2.411, 9.718, 8.58], [5.81, 6.294, 9.911], [6.595, 4.036, 5.324], [7.699, 7.298, 11.182], [0.008, 2.388, 6.876], [7.879, 1.299, 13.439], [8.524, 9.002, 12.873], [3.469, 6.789, 14.589], [5.678, 6.345, 12.718], [0.559, 6.25, 8.691], [9.084, 4.483, 5.923], [7.601, 8.917, 11.485], [1.488, 8.949, 7.494], [4.955, 3.607, 9.739], [8.576, 0.774, 6.343], [6.12, 1.372, 5.661], [6.996, 5.216, 7.624], [7.029, 0.372, 6.597], [4.025, 6.696, 13.061], [2.605, 8.134, 6.608], [6.599, 0.377, 8.222], [6.583, 7.89, 6.151], [2.044, 0.984, 14.743], [3.045, 0.247, 18.048], [6.53, 5.535, 23.74], [1.611, 0.287, 21.934], [4.469, 3.76, 19.558], [2.722, 9.034, 22.216], [5.518, 5.471, 19.708], [9.387, 3.785, 21.736], [8.952, 3.589, 14.048], [1.909, 2.06, 18.252], [6.767, 9.076, 16.098], [9.384, 3.889, 19.584], [4.087, 2.037, 23.705], [1.642, 7.684, 15.485], [0.135, 0.283, 23.322], [4.141, 0.288, 21.74], [9.336, 2.036, 23.696], [2.724, 2.037, 22.225], [7.972, 5.534, 22.213], [9.334, 5.539, 23.692], [6.531, 9.03, 23.741], [3.01, 2.063, 20.038], [1.278, 2.035, 23.748], [5.386, 0.281, 23.325], [4.138, 3.784, 21.741], [0.516, 3.523, 18.476], [6.661, 1.551, 15.835], [6.857, 3.782, 21.934], [4.351, 7.239, 19.568], [5.385, 7.282, 23.319], [0.556, 0.623, 18.665], [5.385, 3.783, 23.326], [7.973, 2.034, 22.218], [2.992, 5.501, 20.071], [5.618, 0.22, 17.903], [1.608, 3.785, 21.935], [5.629, 3.773, 17.709], [5.597, 2.032, 19.625], [9.385, 7.283, 21.729], [6.858, 0.283, 21.931], [3.082, 3.87, 18.011], [2.79, 7.356, 18.203], [4.439, 0.259, 19.596], [0.133, 3.784, 23.324], [6.88, 5.504, 18.039], [2.722, 5.536, 22.219], [1.277, 5.537, 23.743], [9.389, 0.288, 21.734], [8.163, 3.688, 18.039], [4.136, 7.282, 21.735], [6.53, 2.031, 23.745], [1.679, 9.236, 18.515], [8.603, 2.032, 20.077], [0.144, 5.796, 19.43], [9.344, 0.172, 19.594], [5.717, 3.811, 14.261], [1.697, 2.237, 16.31], [8.224, 0.296, 17.93], [3.944, 1.708, 14.981], [0.133, 7.284, 23.316], [8.16, 5.516, 20.031], [1.604, 7.285, 21.924], [4.088, 9.032, 23.691], [7.972, 9.033, 22.211], [6.771, 1.982, 17.768], [0.682, 8.393, 17.054], [6.856, 7.284, 21.923], [1.279, 9.031, 23.741], [9.358, 7.317, 19.647], [9.337, 9.035, 23.686], [4.086, 5.537, 23.696], [2.974, 9.085, 20.124], [3.787, 3.938, 15.617], [0.645, 5.157, 12.195], [4.852, 10.41, 13.422], [6.841, 8.901, 18.02], [1.388, 5.742, 16.352], [2.452, 9.615, 15.339], [8.202, 7.238, 18.047], [7.269, 5.445, 16.046], [7.399, 4.95, 14.226], [0.063, 8.01, 14.37], [5.79, 1.824, 13.84], [8.12, 9.047, 20.044], [0.132, 8.891, 19.743], [8.366, 10.383, 15.284], [5.643, 2.295, 11.916], [5.601, 7.166, 17.896], [1.784, 5.488, 18.327], [5.448, 8.974, 19.701], [4.736, 10.075, 15.824], [0.243, 3.83, 15.56]]}, "structure_after_r2SCAN": {"cell_angstrom": [10.5, 10.5, 29.0], "elements": "O O Si O O O O Si Si O O Si O O O Si O O Si Si Si O O Si O O O Si O O Si Si O O O O O Si Si O O O Si Si O O Si O O Si O O O O O O O O O Si O Si Si O O O O Si Si O O Si Hf O O O Hf Hf O O O Hf O Hf O Hf Hf O O Hf Hf O O O O Hf O O O O Hf Hf O Hf Hf O O O O O O O O O Hf Hf Hf Hf O O O O O Hf O O Hf O O O O Hf O O O Hf Hf O O O Hf O O O Ca O O Zr O O O O Zr O Zr O O Ca O O Zr O Ca Ca", "tags": "10001011101011000110110111110011001110110101000100010101111001010000100011221212111121222222212221121212211211221112122212211111111212221122122111111111111111111111", "positions_angstrom": [[2.096, 3.233, 11.359], [0.514, 7.755, 8.05], [7.578, 5.099, 6.088], [5.448, 2.96, 7.443], [1.941, 0.942, 12.68], [6.96, 9.418, 5.871], [8.733, 6.397, 13.398], [2.158, 4.401, 12.48], [2.883, 0.379, 9.598], [1.35, 4.02, 5.504], [3.823, 8.111, 12.303], [0.034, 3.964, 6.488], [1.5, 1.041, 10.144], [6.054, 9.119, 11.511], [3.249, 5.728, 5.734], [6.077, 6.374, 8.342], [7.47, 6.648, 5.515], [9.882, 6.002, 9.841], [1.264, 1.833, 11.527], [3.808, 7.034, 6.498], [6.243, 3.145, 10.628], [7.007, 4.533, 11.296], [5.039, 7.69, 5.67], [9.34, 2.074, 13.325], [10.546, 7.683, 11.745], [10.194, 2.124, 11.919], [7.397, 2.204, 9.899], [6.637, 6.146, 11.25], [6.71, 7.757, 7.775], [0.316, 5.029, 7.68], [7.889, 0.752, 9.298], [4.581, 9.536, 12.005], [4.504, 6.445, 7.872], [2.979, 3.756, 7.575], [2.09, 3.757, 13.951], [3.788, 10.264, 10.796], [3.438, 5.395, 12.281], [4.164, 3.02, 8.4], [0.486, 6.314, 11.018], [10.324, 1.407, 14.467], [4.05, 3.232, 5.252], [1.714, 6.319, 9.881], [5.555, 2.891, 5.836], [9.593, 7.714, 13.074], [9.461, 0.794, 8.682], [3.743, 1.508, 8.808], [9.966, 0.881, 7.153], [8.098, 10.045, 10.375], [0.534, 10.145, 6.84], [2.902, 4.169, 5.984], [2.411, 9.718, 8.58], [5.804, 6.308, 9.909], [6.595, 4.036, 5.324], [7.767, 7.311, 11.081], [0.008, 2.388, 6.876], [7.925, 1.285, 13.284], [8.549, 8.992, 12.816], [3.583, 6.763, 14.521], [5.803, 6.368, 12.697], [0.559, 6.25, 8.691], [9.084, 4.483, 5.923], [7.628, 8.92, 11.428], [1.488, 8.949, 7.494], [4.962, 3.637, 9.718], [8.576, 0.774, 6.343], [6.12, 1.372, 5.661], [6.996, 5.216, 7.624], [7.029, 0.372, 6.597], [4.138, 6.68, 13.0], [2.605, 8.134, 6.608], [6.599, 0.377, 8.222], [6.583, 7.89, 6.151], [2.131, 1.003, 14.6], [3.204, 0.225, 17.834], [6.682, 5.518, 23.537], [1.763, 0.27, 21.731], [4.619, 3.748, 19.364], [2.874, 9.017, 22.013], [5.654, 5.468, 19.531], [9.54, 3.768, 21.533], [8.983, 3.591, 13.906], [2.063, 2.038, 18.062], [6.85, 9.083, 15.929], [9.525, 3.888, 19.387], [4.24, 2.02, 23.501], [1.715, 7.673, 15.364], [0.288, 0.266, 23.118], [4.293, 0.27, 21.537], [9.489, 2.019, 23.492], [2.877, 2.019, 22.022], [8.124, 5.517, 22.009], [9.487, 5.522, 23.488], [6.684, 9.013, 23.538], [3.172, 2.044, 19.843], [1.431, 2.018, 23.545], [5.539, 0.264, 23.122], [4.291, 3.767, 21.538], [0.719, 3.501, 18.418], [6.785, 1.56, 15.699], [7.01, 3.765, 21.73], [4.485, 7.229, 19.362], [5.537, 7.265, 23.116], [0.725, 0.607, 18.523], [5.538, 3.766, 23.123], [8.126, 2.017, 22.015], [3.124, 5.481, 19.868], [5.79, 0.227, 17.753], [1.76, 3.768, 21.732], [5.8, 3.76, 17.564], [5.751, 2.027, 19.462], [9.538, 7.266, 21.526], [7.01, 0.266, 21.728], [3.238, 3.844, 17.792], [2.93, 7.338, 17.989], [4.588, 0.257, 19.404], [0.285, 3.768, 23.121], [7.022, 5.506, 17.869], [2.874, 5.519, 22.015], [1.43, 5.52, 23.539], [9.542, 0.271, 21.53], [8.364, 3.7, 17.803], [4.288, 7.265, 21.531], [6.683, 2.014, 23.542], [1.812, 9.23, 18.34], [8.71, 2.021, 19.856], [0.257, 5.796, 19.181], [9.486, 0.164, 19.389], [5.797, 3.791, 14.145], [1.7, 2.221, 16.154], [8.407, 0.279, 17.703], [4.019, 1.711, 14.904], [0.285, 7.267, 23.113], [8.3, 5.51, 19.833], [1.757, 7.268, 21.721], [4.24, 9.015, 23.488], [8.124, 9.016, 22.007], [6.946, 1.979, 17.618], [0.763, 8.327, 16.946], [7.008, 7.267, 21.72], [1.432, 9.014, 23.538], [9.503, 7.318, 19.436], [9.489, 9.018, 23.483], [4.238, 5.52, 23.493], [3.109, 9.064, 19.922], [3.893, 3.976, 15.454], [0.81, 5.301, 12.23], [4.878, 10.395, 13.345], [6.972, 8.886, 17.84], [1.485, 5.701, 16.174], [2.495, 9.611, 15.206], [8.336, 7.234, 17.849], [7.346, 5.473, 15.876], [7.444, 4.971, 14.064], [0.112, 8.03, 14.292], [5.851, 1.804, 13.748], [8.254, 9.045, 19.835], [0.271, 8.886, 19.572], [8.472, 10.386, 15.144], [5.657, 2.284, 11.836], [5.732, 7.154, 17.708], [1.921, 5.452, 18.135], [5.58, 8.957, 19.508], [4.791, 10.048, 15.726], [0.299, 3.829, 15.369]]}, "run_times": ["melt and quench of 2 cells with the learned potential PET-MAD, 64 runs (164 atoms): 1,963 to 5,732 s each on 4 vCPUs (AMD EPYC, Intel Xeon).", "r²SCAN relaxation, 127 runs (164 atoms): 104 to 916 s each on 16 vCPUs (AMD EPYC, Intel Xeon).", "HSE06 single point, 4 runs (164 atoms): 477 to 692 s each on 16 vCPUs (AMD EPYC, Intel Xeon)."]}